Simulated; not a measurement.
{"formula": "KScTeSe", "space_group": "R3m", "property": "spin–orbit splittings at the band edges", "method": {"name": "r²SCAN with spin–orbit coupling", "program": "dft", "known_error": "In our tests on 11 semiconductors with no atom heavier than tellurium, r²SCAN's split-off energies were typically 5% under the measured ones (in Carrier and Wei, arXiv:cond-mat/0403409), while its gaps are usually too narrow, and its spin splittings have had only one test against measurement (Sakano et al., arXiv:1205.3005)."}, "notes": ["The bands, and so the gap, were made self-consistent with spin–orbit coupling, with no atom moved.", "Coordinates of k are in the reciprocal axes of the conventional cell.", "The remaining notes are on the crystal's structure and ground state.", "Without spin–orbit coupling, a narrow gap in r²SCAN+rVV10 of a compound of Sb, Te, Hg or Tl can be too wide as well as too narrow.", "With spin–orbit coupling a gap in r²SCAN+rVV10 is usually too narrow, so it needn't be nearer the real one than the gap without."], "caution": "Some of these results are doubtful; see the notes after them.", "values": {"r²SCAN_gap_without_the_coupling_eV": 1.16, "r²SCAN_gap_with_the_coupling_eV": 0.92, "valence_top_at": "Γ", "conduction_bottom_at": "zone-boundary point k = (0, 0.5, 1)", "valence_spin_splitting_meV": 0, "valence_spin_splitting_coefficient_α_eV_Å": "under 0.05", "conduction_spin_splitting_meV": 0, "conduction_spin_splitting_coefficient_α_eV_Å": "under 0.05"}, "structure": {"cell": {"a": 4.118, "c": 23.435}, "sites": [["K", "3a", 0, 0, 0], ["Sc", "3a", 0, 0, 0.4884], ["Te", "3a", 0, 0, 0.2277], ["Se", "3a", 0, 0, 0.7616]], "relaxed_in": "r²SCAN+rVV10", "starting_structure": "a calculated one from the Open Quantum Materials Database"}, "ground_state": {"method": "r²SCAN+rVV10", "program": "dft", "energy_above_hull_meV_per_atom": 16, "magnetic_order": "none"}, "notes_on_the_results": {"notes": ["Without the coupling, the valence edge at Γ has three levels within 855 meV. With it, the second pair of levels there lies 377 meV lower than the first, and the third 1.24 eV lower. The closest fit to one threefold level has a split-off energy of 707 meV. That doesn't count as a value, since levels so far apart may be unrelated, and fit by chance.", "Without the coupling, the conduction edge isn't a threefold level that lies clear of the other bands, so it gets no split-off energy.", "Spins at the valence edge: the band's two branches lie within 1 meV of each other. Near Γ they have no splitting that is linear in k, or one with a coefficient under 0.05 eV Å.", "Spins at the conduction edge: the band's two branches lie within 1 meV of each other. Near the zone-boundary point k = (0, 0.5, 1) they have no splitting that is linear in k, or one with a coefficient under 0.05 eV Å. The fit gives about 0.042, which is too small to be resolved here."]}, "run_times": {"this_property": ["r²SCAN single point, 2 runs (4 atoms): 6 s (100 k-points) and 11 s (392 k-points) on 4 vCPUs (Intel Xeon).", "r²SCAN single point with band energies, 2 runs (4 atoms, 100 k-points): 6 s (bands at 8 k-points) and 11 s (bands at 68 k-points) on 4 vCPUs (Intel Xeon).", "r²SCAN+SOC single point with band energies (4 atoms, 100 k-points, with a search for the band edges over many further k-points): 11 s on 16 vCPUs (Intel Xeon).", "Together these used 5.2 vCPU-minutes."]}}